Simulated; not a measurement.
{"formula": "Ba2YB18", "space_group": "P4/mmm", "property": "optical response and colour of a metal", "method": {"name": "r²SCAN", "program": "dft", "known_error": "In our tests on 21 metals, its reflectance near 633 nm missed the measured one by 4 percentage points in the median, but by 19 to 28 in copper, TiN and AuAl₂, and in an earlier test by 38 in VN."}, "notes": ["The spectrum is that of independent particles, without local fields or spin–orbit coupling. The free electrons' damping isn't calculated, but taken as 0.1 eV. The transitions between bands are smeared by 0.1 eV, and their lifetimes, which would smooth peaks and dips, are left out.", "A reflectance is a flat surface's at normal incidence, and the colour is that of its mirror reflection in daylight. They and ε are means over polarisations. The film is free-standing and has that mean ε, and the sunlight is AM1.5G. The sphere is far smaller than the wavelength, and a value for a range is a mean over photon energy.", "The lowest plasmon is taken as the first energy at which ε₁ rises through zero with an ε₂ under 2, or under 5 if that zero is sharp. The strongest peak of energy loss can lie far higher."], "structure": {"cell": {"a": 4.202, "c": 12.618}, "sites": [["Ba", "2g", 0, 0, 0.332], ["Y", "1a", 0, 0, 0], ["B", "2h", 0.5, 0.5, 0.0646], ["B", "2h", 0.5, 0.5, 0.2617], ["B", "2h", 0.5, 0.5, 0.4005], ["B", "4o", 0.2039, 0.5, 0.5], ["B", "8t", 0.202, 0.5, 0.1612]], "relaxed_in": "r²SCAN", "starting_structure": "a guess, made by putting other elements into another crystal's structure, and relaxing or resizing it with learned potentials"}, "values": {"unscreened_plasma_energy_of_free_electrons_eV": 3.1, "least_unscreened_plasma_energy_over_polarisations_eV": 1.95, "polarisation_of_plasmon_and_onset": "across c", "lowest_plasmon_eV": 1.26, "interband_onset_eV": null, "width_of_clear_window_above_plasmon_eV": 0.9, "reflectance_percent": {"450 nm": 29, "550 nm": 25, "633 nm": 20, "650 nm": 19}, "permittivity_at_633_nm": {"ε1": 6.6, "ε2": 1.0}, "interband_ε2": {"0.5 eV": 2.8, "0.75 eV": 16, "1 eV": 6.1, "1.25 eV": 2.2, "1.5 eV": 1.1, "2 eV": 0.96, "3 eV": 5.4, "5 eV": 8.3}, "colour_CIELAB": {"L*": 56, "a*": -3, "b*": -8, "C*": 8}, "sunlight_absorbed_by_an_opaque_piece_percent": 65, "daylight_through_a_10_nm_film_percent": 73, "width_of_hyperbolic_range_eV": 0.26, "absorption_of_a_small_sphere_in_water_um2_per_um3": {"400 to 700 nm": 4.3, "700 to 1350 nm": 15}, "mean_interband_ε2_from_800_to_2500_nm": 5.9}, "ground_state": {"method": "r²SCAN", "program": "dft", "energy_above_hull_meV_per_atom": 0, "magnetic_order": "none"}, "notes_on_the_results": {"notes": ["The free electrons' plasma energy is 3.10 eV (3.5 across c and 1.9 along c). The plasmon is given for light polarised across c, where the crystal conducts best. With the transitions between bands, the lowest plasmon lies at 1.26 eV, where that polarisation's ε₁ rises through zero and ε₂, with the free electrons' part, is 0.78. By axis, the lowest plasmons are: 1.26 eV across c and none under 8 eV (a zero at 0.39 eV is too damped) along c.", "Up to 8 eV, the mean ε₂ of the transitions between bands has local peaks of 16 at 0.8 eV and 10 at 3.8 eV. For light polarised across c, the ε₂ of the transitions between bands is already over 1 at 0.3 eV, the lowest energy that is looked at, so no onset is given. But it falls under 1 higher up. Counting only energies below 5 eV, it stays there longest from 0.72 eV, and that stretch ends at 2.16 eV. It stays under 1 from the plasmon up to 2.16 eV, which is a clear window of 0.90 eV.", "Between 0.5 and 5 eV, a small sphere of it in water absorbs with its most prominent peak at 1.09 eV, where its cross-section for each volume is 68 μm² per μm³ and ε is −3.4 + 1.2i for the polarisation that absorbs most. The sphere's plasmon needs ε₁ near −3.5 and a small ε₂.", "From 0.43 eV to 0.69 eV the crystal is hyperbolic: ε₁ is negative for one polarisation and positive for another, and in both larger in size than ε₂. The loss matters least at 0.57 eV, where ε is −37 + 8.8i across c and 27 + 6.2i along c. Its lower end is set by the positive ε₁, and just beyond it ε is 4.5 + 6.0i along c. Its upper end is set by the positive ε₁, and just beyond it ε is 34 + 39i along c."]}, "run_times": {"this_property": ["r²SCAN single point with independent-particle optics (21 atoms, 256 k-points, 128-point k-mesh for the optics, 133 bands, k·p interpolation between the k-points): 76 s on 4 vCPUs (AMD EPYC)."]}}